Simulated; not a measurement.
{"formula": "YSc2IrO8", "space_group": "Cmmm", "property": "electric field gradients and quadrupole couplings", "method": {"name": "r²SCAN", "program": "dft", "known_error": "These runs use the DFT code's usual PAW data, as the ground state did."}, "notes": ["The gradients are for atoms at rest. Vzz is the tensor's principal value of largest size. A coupling is the size of eQVzz/h, for the isotope's tabulated quadrupole moment Q (Stone, IAEA, INDC(NDS)-0833, 2021). A site's number counts its element's sites in the structure's order.", "Spin–orbit coupling is left out, which can move the gradients at and beside Ir. In our tests it moved some heavy elements' by next to nothing, and Bi's in Bi₂Se₃ by over half.", "The gradients are those of the magnetic state, whose order, uneven filling of the orbitals or slight distortion can give a site a gradient or an asymmetry that the structure's symmetry forbids. Where it makes a site's atoms differ, the largest is given. An NQR line leaves out the hyperfine field of that order, which would split it.", "The gradient at Ir depends on how its open d shell is filled, which spin–orbit coupling, left out here, can change. In our tests on four salts of Fe with nearly degenerate d orbitals, the splittings were mostly 1.6 to 3 times too large.", "The remaining notes are on the crystal's structure and ground state.", "Without a U, r²SCAN can turn an insulating oxide or halide with moments into a metal.", "The magnetic orders were compared without spin–orbit coupling, which is strong on Ir, and can change which is lowest.", "r²SCAN can give a metal moments that are too large, or that the real one lacks, and can choose the wrong order."], "caution": "Some of these results are doubtful; see the notes after them.", "values": {"sites": {"Y": {"Vzz_1e21_V_per_m2": -16.1, "asymmetry": 0.81}, "Sc": {"Vzz_1e21_V_per_m2": -2.13, "asymmetry": 0.33, "isotope": "45Sc", "quadrupole_coupling_size_MHz": 11.3, "highest_NQR_line_MHz": 2.4}, "Ir": {"Vzz_1e21_V_per_m2": -14.0, "asymmetry": 0.07, "Vzz_axis": "along c", "isotope": "191Ir", "quadrupole_coupling_size_MHz": 276, "highest_NQR_line_MHz": 138}, "O1": {"Vzz_1e21_V_per_m2": -1.95, "asymmetry": 0.74, "isotope": "17O", "quadrupole_coupling_size_MHz": 1.21, "highest_NQR_line_MHz": 0.333}, "O2": {"Vzz_1e21_V_per_m2": -6.29, "asymmetry": 1.0, "isotope": "17O", "quadrupole_coupling_size_MHz": 3.89, "highest_NQR_line_MHz": 1.03}, "O3": {"Vzz_1e21_V_per_m2": 6.75, "asymmetry": 0.06, "isotope": "17O", "quadrupole_coupling_size_MHz": 4.18, "highest_NQR_line_MHz": 1.25}}}, "structure": {"cell": {"a": 6.802, "b": 6.812, "c": 6.48}, "sites": [["Y", "2a", 0, 0, 0], ["Sc", "4l", 0, 0.5, 0.2427], ["Ir", "2d", 0, 0, 0.5], ["O", "4i", 0, 0.3161, 0], ["O", "4j", 0, 0.2788, 0.5], ["O", "8o", 0.1939, 0, 0.2895]], "relaxed_in": "r²SCAN", "starting_structure": "a calculated one from the Alexandria database"}, "ground_state": {"method": "r²SCAN", "program": "dft", "energy_above_hull_meV_per_atom": 111, "magnetic_order": "antiferromagnetic"}, "notes_on_the_results": {"notes": ["By Löwdin's projections in the DFT code, Ir's d orbitals hold 6.43 electrons, and dxy + dx²−y² − (dxz + dyz)/2 − dz² is −0.11, with z along the axis of Vzz. These counts move charge from anions to cations, so they compare only between sites with like neighbours, and to about 0.03 electron. A positive imbalance makes Vzz more positive, but uneven p orbitals, which aren't counted, often outweigh it.", "The gradient at Ir is less sure than the known error says.", "At Y, Sc, O1, O2 and O3, a coarser mesh of k-points may change the gradient by up to a quarter, or by 0.04 × 10²¹ V/m² where it is small.", "Where the asymmetry is near 1, Vzz's sign and axis say little."]}, "run_times": {"this_property": ["r²SCAN single point with electric field gradients (24 atoms, 672 k-points, spin-polarised): 1.7 min on 16 vCPUs (Intel Xeon).", "r²SCAN single point with electric field gradients on a coarser k-mesh as a check (24 atoms, 300 k-points, spin-polarised): 74 s on 16 vCPUs (Intel Xeon).", "r²SCAN single point (24 atoms, 288 k-points, spin-polarised): 43 s on 16 vCPUs (AMD EPYC).", "Together these used 58 vCPU-minutes."]}}